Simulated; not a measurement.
{"material": "amorphous Si₄₆Sr₃₈Al₁₆ oxide", "family": "silicate glasses and oxynitrides", "design": {"base": "Si", "second": "Al", "second_percent": 16, "third": "Sr", "third_percent": 38, "fourth": null, "fourth_percent": 0, "nitrogen": 0}, "nominal_atomic_percent": {"Al": 6.3, "O": 60.63, "Si": 18.11, "Sr": 14.96}, "method": "One cell of this glass, which learned potentials quenched from the melt and DFT then relaxed. One cell's values scatter about the glass's. Springs kept the hot anions from pairing. So fast a quench leaves more disorder than a real glass has, and the composition may really crystallise or unmix. VASP then calculated the cells in r²SCAN+rVV10 at one k-point, without spin. A cell counts as relaxed if no force is over 0.15 eV/Å. A learned potential proposes how the ions follow a strain or a field, and directions in which it slides are pinned. That can leave one cell's modulus a fifth too high. The moduli are Voigt's averages, an upper bound. Neighbours are counted within 1.32 times the cation's usual distance to its three nearest anions, and their means are over the cations. The mean bond length averages each kind of bond's median. The formation energy is from the elements' crystals and molecules, whose runs had their own cutoff and k-meshes, with no correction. The electrons' responses are plain r²SCAN's. The spectrum is of independent electrons on a finer mesh, with the empty bands raised by HSE06's shift. Tauc's line is fitted where α is 30,000 to 200,000 per cm, and no gap is given where it ends well below the cells' lowest transitions. The index is at 633 nm, from ε∞ in a finite field, with that spectrum's dispersion.", "check_against_measurements": {"summary": "Against measurements on dense films and bulk glasses of oxides and oxynitrides, this method's mean error, and its root-mean-square error in a change, were: density 1% low and 5% (45 cases); Young's modulus 18% low and 21% (29 cases); index 1% high and 3% (34 cases); dielectric constant κ 3% low and 37% (76 cases); Tauc gap 13% low and 23% (31 cases, and 1 with no value). Over amorphous materials of all sorts, they were 1% high and 2% for 50 bond lengths, and 1% high and 13% for 53 coordination numbers. No formation energy or thermal conductivity was compared.", "properties": {"density": {"bar": "met", "least_change_taken_as_resolved": "12%"}, "Young's modulus": {"bar": "missed, with an error in a change of 21% (23% among films), against a bar of 11% and 64% for predicting no change", "least_change_taken_as_resolved": "26%"}, "refractive index": {"bar": "missed, with an error in a change of 4.1% among films, against a bar of 3.5% and 19% for predicting no change", "least_change_taken_as_resolved": "7%"}, "dielectric constant κ": {"bar": "missed, with an error in a change of 37% (45% among films), against a bar of 15% and 90% for predicting no change", "least_change_taken_as_resolved": "45%"}, "Tauc gap": {"bar": "missed, with an error in a change of 23%, against a bar of 9% and 39% for predicting no change", "least_change_taken_as_resolved": "26%"}, "mean bond length": {"bar": "missed, with an error in a change of 2.7% among films, against a bar of 2% and 22% for predicting no change", "least_change_taken_as_resolved": "4%"}, "mean coordination number": {"bar": "missed, with an error in a change of 13% (15% among films), against a bar of 10% and 69% for predicting no change", "least_change_taken_as_resolved": "17%"}}}, "atoms_in_the_cell": {"Al": 6, "O": 59, "Si": 18, "Sr": 14}, "density_g_per_cm3": 3.418, "youngs_modulus_gpa": 76.071, "mean_coordination": 5.368, "mean_bond_length_angstrom": 2.169, "formation_energy_ev_per_atom": -3.187, "bulk_modulus_gpa": 59.244, "shear_modulus_gpa": 29.577, "failures": [], "structure_from_the_learned_potential": {"cubic_cell_side_angstrom": 11.181, "positions_angstrom": {"Al": [[8.483, 2.564, 7.421], [0.445, 5.961, 4.909], [3.694, 1.287, 6.524], [3.584, 7.085, 1.207], [4.284, 9.626, 3.376], [9.154, 6.707, 3.191]], "O": [[5.467, 7.295, 1.364], [7.035, 3.073, 8.254], [0.858, 7.467, 5.608], [6.747, 7.867, 8.245], [2.462, 10.401, 8.994], [7.622, 10.417, 4.597], [2.053, 6.721, 8.903], [9.575, 9.774, 6.233], [0.793, 8.594, 10.199], [5.557, 10.761, 2.848], [3.189, 1.881, 4.963], [6.424, 5.031, 0.24], [2.023, 5.068, 4.938], [10.637, 1.001, 5.583], [7.942, 6.285, 1.895], [7.957, 10.182, 1.993], [9.803, 4.464, 10.672], [4.173, 0.376, 0.097], [10.589, 4.806, 5.681], [8.781, 1.996, 11.063], [4.402, 10.861, 6.573], [8.899, 0.841, 7.595], [9.185, 8.678, 9.316], [1.152, 2.624, 3.477], [10.516, 10.598, 1.128], [9.458, 3.578, 1.99], [10.023, 10.06, 3.645], [4.59, 2.513, 7.323], [3.833, 5.347, 0.475], [8.429, 5.304, 4.163], [5.477, 5.087, 7.579], [3.427, 8.926, 2.028], [0.143, 2.668, 0.518], [0.913, 3.791, 9.46], [0.846, 1.103, 9.747], [4.884, 3.742, 9.661], [2.933, 6.403, 2.852], [9.758, 8.142, 1.974], [9.862, 3.359, 8.211], [2.958, 9.882, 4.587], [10.935, 6.243, 3.299], [6.941, 9.925, 9.912], [7.569, 1.41, 3.097], [8.534, 3.186, 5.771], [7.452, 7.383, 10.739], [2.103, 1.297, 7.368], [1.686, 6.8, 0.56], [4.998, 2.931, 0.92], [3.502, 8.173, 10.711], [0.049, 10.804, 7.838], [3.457, 3.854, 3.169], [3.838, 8.327, 6.857], [5.193, 8.91, 4.727], [2.631, 2.548, 11.133], [8.315, 5.72, 6.716], [10.437, 5.95, 8.796], [4.642, 5.657, 4.836], [3.221, 1.433, 2.272], [8.634, 7.938, 4.466]], "Si": [[8.93, 9.475, 4.771], [3.377, 5.309, 3.977], [2.747, 2.398, 3.515], [9.682, 3.124, 0.483], [1.177, 2.529, 10.454], [7.592, 8.531, 9.427], [5.478, 3.572, 8.118], [4.929, 4.314, 11.165], [10.577, 4.428, 9.171], [10.064, 0.095, 6.74], [4.043, 9.468, 5.769], [9.563, 9.726, 2.06], [7.116, 11.084, 3.183], [2.026, 7.517, 10.271], [3.85, 1.763, 0.785], [1.46, 0.269, 8.42], [8.943, 4.767, 5.616], [6.784, 6.554, 0.83]], "Sr": [[1.229, 8.44, 3.467], [7.611, 5.499, 8.873], [5.619, 9.697, 0.678], [10.12, 1.537, 3.254], [6.447, 6.969, 5.817], [3.273, 6.039, 7.052], [10.194, 7.142, 11.017], [9.269, 11.166, 10.023], [4.64, 9.523, 8.745], [1.229, 4.726, 1.824], [1.934, 10.315, 0.252], [0.018, 8.059, 7.793], [7.144, 3.742, 2.71], [0.837, 2.89, 5.997]]}}, "structure_relaxed_by_dft": {"cubic_cell_side_angstrom": 11.13, "positions_angstrom": {"Al": [[8.447, 2.533, 7.383], [0.476, 5.934, 4.886], [3.684, 1.278, 6.471], [3.561, 7.058, 1.214], [4.229, 9.582, 3.36], [9.12, 6.668, 3.178]], "O": [[5.436, 7.264, 1.402], [6.996, 3.043, 8.199], [0.868, 7.449, 5.567], [6.727, 7.839, 8.208], [2.47, 10.344, 8.96], [7.558, 10.361, 4.596], [2.031, 6.661, 8.874], [9.516, 9.708, 6.226], [0.802, 8.576, 10.153], [5.506, 10.708, 2.842], [3.186, 1.852, 4.905], [6.394, 5.03, 0.221], [2.048, 5.032, 4.922], [10.607, 0.976, 5.563], [7.913, 6.253, 1.893], [7.916, 10.16, 1.991], [9.75, 4.47, 10.624], [4.195, 0.364, 0.042], [10.57, 4.786, 5.669], [8.68, 2.016, 11.023], [4.4, 10.809, 6.529], [8.85, 0.815, 7.573], [9.167, 8.651, 9.286], [1.128, 2.596, 3.438], [10.48, 10.563, 1.12], [9.386, 3.59, 2.001], [9.962, 10.033, 3.642], [4.539, 2.543, 7.251], [3.805, 5.321, 0.484], [8.406, 5.276, 4.155], [5.472, 5.094, 7.55], [3.377, 8.898, 2.007], [0.115, 2.66, 0.51], [0.917, 3.787, 9.41], [0.837, 1.097, 9.694], [4.854, 3.724, 9.608], [2.93, 6.382, 2.855], [9.719, 8.11, 1.975], [9.818, 3.327, 8.181], [2.909, 9.839, 4.575], [10.897, 6.201, 3.281], [6.93, 9.926, 9.857], [7.493, 1.43, 3.121], [8.529, 3.142, 5.729], [7.406, 7.401, 10.716], [2.102, 1.28, 7.319], [1.673, 6.785, 0.576], [4.994, 2.911, 0.911], [3.513, 8.12, 10.657], [0.06, 10.733, 7.806], [3.425, 3.815, 3.098], [3.792, 8.281, 6.853], [5.132, 8.829, 4.694], [2.62, 2.522, 11.076], [8.279, 5.66, 6.71], [10.378, 5.938, 8.731], [4.705, 5.534, 4.758], [3.203, 1.378, 2.228], [8.598, 7.888, 4.448]], "Si": [[8.875, 9.427, 4.762], [3.392, 5.255, 3.937], [2.723, 2.359, 3.459], [9.602, 3.132, 0.491], [1.162, 2.522, 10.405], [7.572, 8.52, 9.384], [5.451, 3.568, 8.066], [4.905, 4.296, 11.11], [10.528, 4.419, 9.122], [10.021, 0.075, 6.722], [4.0, 9.408, 5.75], [9.52, 9.697, 2.055], [7.058, 11.045, 3.187], [2.027, 7.487, 10.227], [3.854, 1.738, 0.753], [1.462, 0.259, 8.381], [8.925, 4.731, 5.601], [6.752, 6.539, 0.84]], "Sr": [[1.195, 8.412, 3.415], [7.583, 5.482, 8.867], [5.621, 9.645, 0.674], [10.028, 1.566, 3.274], [6.432, 6.915, 5.791], [3.264, 5.986, 7.04], [10.161, 7.124, 10.963], [9.226, 0.003, 10.004], [4.656, 9.519, 8.705], [1.201, 4.707, 1.813], [1.934, 10.292, 0.26], [0.042, 8.037, 7.753], [7.055, 3.757, 2.764], [0.858, 2.869, 5.962]]}}, "run_times": ["melt and quench on the learned potential PET-MAD-S 1.6 (with VASP's single points, to correct its pressure), 6 runs (97 to 104 atoms): 6,187 to 8,595 s each on 4 vCPUs (AMD EPYC).", "r²SCAN+rVV10 relaxation in VASP, 6 runs (97 to 104 atoms): 352 to 1,188 s each on 16 vCPUs (AMD EPYC, Intel Xeon).", "r²SCAN response to a field in VASP, 4 runs (99 atoms): 708 to 2,192 s each on 16 vCPUs (AMD EPYC, Intel Xeon).", "r²SCAN+rVV10 force constants in VASP, 4 runs (99 atoms): 508 to 628 s each on 16 vCPUs (AMD EPYC, Intel Xeon).", "r²SCAN+rVV10 elastic constants in VASP, 6 runs (97 to 104 atoms): 862 to 1,381 s each on 16 vCPUs (AMD EPYC, Intel Xeon).", "HSE06 levels in VASP, 4 runs (99 atoms): 151 to 233 s each on 16 vCPUs (AMD EPYC, Intel Xeon).", "r²SCAN optical spectrum in VASP, 4 runs (99 atoms): 697 to 1,494 s each on 16 vCPUs (AMD EPYC)."]}